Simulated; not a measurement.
{"formula": "CaAu2Bi2", "space_group": "P2_1/m", "property": "Mössbauer parameters", "of": {"nucleus": "197Au"}, "method": {"name": "r²SCAN+rVV10", "program": "dft", "known_error": "Those of linear gold(I) were 11 to 38% too small, and those of square-planar gold(III) up to 1.9 mm/s off, most of all where the measured one is near zero."}, "notes": ["Spin–orbit coupling is left out, which can move the gradients at and beside Au and Bi. In our tests it moved some heavy elements' by next to nothing, and Bi's in Bi₂Se₃ by over half.", "The line was fitted to shifts from −1.47 to +2.45 mm/s, so one outside that range may be further off."], "caution": "The crystal's structure or ground state is in some doubt; see the notes after the results.", "structure": {"cell": {"a": 4.945, "b": 4.69, "c": 11.527, "beta": 91.22}, "sites": [["Ca", "2e", 0.2142, 0.25, 0.2813], ["Au", "2e", 0.0438, 0.25, 0.8398], ["Au", "2e", 0.8441, 0.25, 0.4785], ["Bi", "2e", 0.3389, 0.25, 0.6385], ["Bi", "2e", 0.7091, 0.25, 1.0276]], "relaxed_in": "r²SCAN+rVV10", "starting_structure": "a calculated one from the Alexandria database"}, "values": {"sites": {"Au1": {"isomer_shift_mm_per_s": null, "quadrupole_splitting_mm_per_s": -3.12, "Vzz_1e21_V_per_m2": -28.9, "asymmetry": 0.3, "Vzz_axis": "towards a neighbouring Bi"}, "Au2": {"isomer_shift_mm_per_s": null, "quadrupole_splitting_mm_per_s": 3.05, "Vzz_1e21_V_per_m2": 28.0, "asymmetry": 0.38, "Vzz_axis": "towards a neighbouring Ca"}}}, "ground_state": {"method": "r²SCAN+rVV10", "program": "dft", "energy_above_hull_meV_per_atom": 92, "magnetic_order": "none"}, "notes_on_the_results": {"notes": ["The parameters are for atoms at rest. Velocities are for the γ ray of 77.3 keV. The splitting has the sign of eQVzz, for the ground level's tabulated quadrupole moment Q of +547 mb (Stone, IAEA, INDC(NDS)-0833, 2021). A site's number counts its element's sites in the structure's order.", "At Au1 the isomer shift comes out as +4.60 mm/s.", "At Au2 the isomer shift comes out as +2.12 mm/s.", "By Löwdin's projections in the DFT code, Au1's d orbitals hold 9.68 electrons, and dxy + dx²−y² − (dxz + dyz)/2 − dz² is +0.08, with z along the axis of Vzz; Au2's d orbitals hold 9.71 electrons, and dxy + dx²−y² − (dxz + dyz)/2 − dz² is −0.03, with z along the axis of Vzz. These counts move charge from anions to cations, so they compare only between sites with like neighbours, and to about 0.03 electron. A positive imbalance makes Vzz more positive, but uneven p orbitals, which aren't counted, often outweigh it.", "The isomer shift is against a source in Pt, from the density at the nucleus by a straight line that is fitted to the measured shifts of 12 sites. It misses those by nearly a fifth of their range, so the shift isn't given as a value.", "The remaining notes are on the crystal's structure and ground state.", "The crystal's relaxation moved far from the starting structure."]}, "run_times": {"this_property": ["r²SCAN+rVV10 single point with electric field gradients (10 atoms, 1,440 k-points): 93 s on 16 vCPUs (Intel Xeon).", "r²SCAN+rVV10 single point with electric field gradients on a coarser k-mesh as a check (10 atoms, 720 k-points): 1.9 min on 4 vCPUs (Intel Xeon).", "r²SCAN+rVV10 single point (10 atoms, 336 k-points): 21 s on 16 vCPUs (AMD EPYC).", "Together these used 38 vCPU-minutes."]}}